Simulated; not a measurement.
{"formula": "Ru2NbGe", "space_group": "I4/mmm", "property": "optical response and colour of a metal", "method": {"name": "r²SCAN", "program": "dft", "known_error": "In our tests on 21 metals, its reflectance near 633 nm missed the measured one by 4 percentage points in the median, but by 19 to 28 in copper, TiN and AuAl₂, and in an earlier test by 38 in VN."}, "notes": ["The spectrum is that of independent particles, without local fields or spin–orbit coupling. The free electrons' damping isn't calculated, but taken as 0.1 eV. The transitions between bands are smeared by 0.1 eV, and their lifetimes, which would smooth peaks and dips, are left out.", "A reflectance is a flat surface's at normal incidence, and the colour is that of its mirror reflection in daylight. They and ε are means over polarisations. The film is free-standing and has that mean ε, and the sunlight is AM1.5G. The sphere is far smaller than the wavelength, and a value for a range is a mean over photon energy.", "The lowest plasmon is taken as the first energy at which ε₁ rises through zero with an ε₂ under 2, or under 5 if that zero is sharp. The strongest peak of energy loss can lie far higher. Over 8 eV ε₁ often grazes zero, so the plasmon can be many eV wide, and another zero could have counted. Its energy hasn't been tested against measurement."], "values": {"unscreened_plasma_energy_of_free_electrons_eV": 4.31, "least_unscreened_plasma_energy_over_polarisations_eV": 2.53, "polarisation_of_plasmon_and_onset": "along c", "lowest_plasmon_eV": 14.3, "interband_onset_eV": null, "reflectance_percent": {"450 nm": 61, "550 nm": 57, "633 nm": 53, "650 nm": 53}, "permittivity_at_633_nm": {"ε1": 24, "ε2": 25}, "interband_ε2": {"0.5 eV": 6.0, "0.75 eV": 6.6, "1 eV": 7.9, "1.25 eV": 13, "1.5 eV": 16, "2 eV": 24, "3 eV": 36, "5 eV": 13}, "colour_CIELAB": {"L*": 80, "a*": -1, "b*": -4, "C*": 4}, "sunlight_absorbed_by_an_opaque_piece_percent": 45, "daylight_through_a_10_nm_film_percent": 12, "width_of_hyperbolic_range_eV": 0.43, "absorption_of_a_small_sphere_in_water_um2_per_um3": {"400 to 700 nm": 5.3, "700 to 1350 nm": 3.0}, "mean_interband_ε2_from_800_to_2500_nm": 10}, "structure": {"cell": {"a": 4.153, "c": 6.812}, "sites": [["Ru", "4d", 0, 0.5, 0.25], ["Nb", "2a", 0, 0, 0], ["Ge", "2b", 0, 0, 0.5]], "relaxed_in": "r²SCAN", "starting_structure": "a calculated one from the Open Quantum Materials Database"}, "ground_state": {"method": "r²SCAN", "program": "dft", "energy_above_hull_meV_per_atom": 40, "magnetic_order": "none"}, "notes_on_the_results": {"notes": ["The free electrons' plasma energy is 4.31 eV (2.5 across c and 6.6 along c). The plasmon is given for light polarised along c, where the crystal conducts best. That polarisation's ε₁ first rises through zero at 1.38 eV, but with an ε₂ of 12 that is too damped to count as a plasmon. The lowest zero that is sharp, or has little loss, is the plasmon at 14.30 eV.", "Up to 8 eV, the mean ε₂ of the transitions between bands has a local peak of 39 at 2.8 eV. For light polarised along c, the ε₂ of the transitions between bands is already over 1 at 0.3 eV, the lowest energy that is looked at, so no onset is given. A clear window, in which it stays under 1 just above the plasmon, is looked for only where the plasmon lies under 5 eV.", "At 633 nm, depending on the polarisation, it reflects 56% across c and 48% along c, a contrast of 8 points.", "Between 0.5 and 5 eV, a small sphere of it in water absorbs with its most prominent peak at 1.40 eV, where its cross-section for each volume is 4.5 μm² per μm³ and ε is 1.1 + 11i for the polarisation that absorbs most. By 5 eV that cross-section has risen further, to 41. The sphere's plasmon needs ε₁ near −3.5 and a small ε₂.", "From 0.50 eV to 0.93 eV the crystal is hyperbolic: ε₁ is negative for one polarisation and positive for another, and in both larger in size than ε₂. The loss matters least at 0.77 eV, where ε is 23 + 8.6i across c and −39 + 15i along c. Its lower end is set by the positive ε₁, and just beyond it ε is 11 + 12i across c. Its upper end is set by the negative ε₁, and just beyond it ε is −12 + 13i along c."]}, "run_times": {"this_property": ["r²SCAN single point with independent-particle optics (4 atoms, 1,024 k-points, 65 bands, k·p interpolation between the k-points): 29 s on 4 vCPUs (AMD EPYC)."]}}